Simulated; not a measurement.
{"series": "direct exchange between the top two layers, as the dopant changes (crystal: Si; face: (001)-2×1; cover: H; strain: strained by +1.5% in its plane)", "what_changes": "the dopant", "about": "These values are gathered from the members' own records, and the series may have further members that aren't given here. A pair of members is compared in the methods that have both. The methods disagree on it if two put it in opposite orders, each by more than any stated margin, and it's otherwise too close to tell if one is within that margin. Signs are counted likewise. A percentage is null where the mean size is within the margin. Agreement between methods doesn't show that they're right.", "quantities": [{"quantity": "the barrier from the lowest earlier minimum on the surface to the saddle, in eV", "methods_and_checks": ["Plane-wave PAW DFT on slabs in the DFT code, with no zero-point terms. A learned potential proposed the structures, r²SCAN+rVV10 converged them, and any other method is a single point on those. This sort of step hasn't been checked against measurements. Where 17 of our saddles' energies from the gas were set against experiments, mostly for small molecules on silicon and metals, r²SCAN+rVV10 was off by 0.38 eV on average (70% of their mean size), and too low in 16. On the same structures the error was 0.30 eV (55%) in rev-vdW-DF2, 0.28 eV (51%) in RPBE. RPBE has no dispersion term, so can put a state that dispersion binds, as it does a large adsorbed molecule, far too high. The methods' agreement is therefore also counted without it. A value “on a cluster” is a hybrid's on the slab, corrected to the named method on a cluster that is cut from it, and so isn't independent of that hybrid's."], "members": [{"member": "C", "r²SCAN+rVV10": 2.94, "HSE06-D3(BJ)": 3.01, "rev-vdW-DF2": 2.95, "RPBE": 2.99}, {"member": "Ge", "note": "Its own record lists a doubt. In one of its states a bare dimer is flat, and the methods disagree on what that costs.", "r²SCAN+rVV10": 3.67, "HSE06-D3(BJ)": 3.78, "rev-vdW-DF2": 3.5, "RPBE": 3.51}, {"member": "Sn", "r²SCAN+rVV10": 2.99, "HSE06-D3(BJ)": 2.95, "rev-vdW-DF2": 2.5, "RPBE": 2.47, "ωB97M-V on a cluster": 3.21}], "agreement": {"margin": 0.03, "all methods but RPBE and ωB97M-V on a cluster": {"on_each_member's_sign": {"agree": 3, "disagree": 0}, "on_each_pair's_order": {"agree": 2, "disagree": 1}}, "all methods": {"on_each_member's_sign": {"agree": 3, "disagree": 0}, "on_each_pair's_order": {"agree": 2, "disagree": 1}}, "HSE06-D3(BJ) against r²SCAN+rVV10": {"on_each_member's_sign": {"agree": 3, "disagree": 0}, "on_each_pair's_order": {"agree": 2, "disagree": 1}, "mean_difference": 0.0467, "mean_absolute_difference_as_percent_of_the_mean_size": 2.3, "mean_absolute_difference_in_changes_between_members_as_percent_of_their_mean_size": 20.5}, "rev-vdW-DF2 against r²SCAN+rVV10": {"on_each_member's_sign": {"agree": 3, "disagree": 0}, "on_each_pair's_order": {"agree": 2, "disagree": 1}, "mean_difference": -0.217, "mean_absolute_difference_as_percent_of_the_mean_size": 7.0, "mean_absolute_difference_in_changes_between_members_as_percent_of_their_mean_size": 68.5}, "RPBE against r²SCAN+rVV10": {"on_each_member's_sign": {"agree": 3, "disagree": 0}, "on_each_pair's_order": {"agree": 2, "disagree": 1}, "mean_difference": -0.21, "mean_absolute_difference_as_percent_of_the_mean_size": 7.6, "mean_absolute_difference_in_changes_between_members_as_percent_of_their_mean_size": 78.1}}}, {"quantity": "the largest rise on the whole way from the reactants to the products, any desorption included, in eV", "methods_and_checks": ["Plane-wave PAW DFT on slabs in the DFT code, with no zero-point terms. A learned potential proposed the structures, r²SCAN+rVV10 converged them, and any other method is a single point on those. This sort of step hasn't been checked against measurements. Where 17 of our saddles' energies from the gas were set against experiments, mostly for small molecules on silicon and metals, r²SCAN+rVV10 was off by 0.38 eV on average (70% of their mean size), and too low in 16. On the same structures the error was 0.30 eV (55%) in rev-vdW-DF2, 0.28 eV (51%) in RPBE. RPBE has no dispersion term, so can put a state that dispersion binds, as it does a large adsorbed molecule, far too high. The methods' agreement is therefore also counted without it. A value “on a cluster” is a hybrid's on the slab, corrected to the named method on a cluster that is cut from it, and so isn't independent of that hybrid's."], "members": [{"member": "C", "r²SCAN+rVV10": 2.94, "HSE06-D3(BJ)": 3.01, "rev-vdW-DF2": 2.95, "RPBE": 2.99}, {"member": "Ge", "note": "Its own record lists a doubt. In one of its states a bare dimer is flat, and the methods disagree on what that costs.", "r²SCAN+rVV10": 3.67, "HSE06-D3(BJ)": 3.78, "rev-vdW-DF2": 3.5, "RPBE": 3.51}, {"member": "Sn", "r²SCAN+rVV10": 2.99, "HSE06-D3(BJ)": 2.95, "rev-vdW-DF2": 2.5, "RPBE": 2.47, "ωB97M-V on a cluster": 3.21}], "agreement": {"margin": 0.03, "all methods but RPBE and ωB97M-V on a cluster": {"on_each_member's_sign": {"agree": 3, "disagree": 0}, "on_each_pair's_order": {"agree": 2, "disagree": 1}}, "all methods": {"on_each_member's_sign": {"agree": 3, "disagree": 0}, "on_each_pair's_order": {"agree": 2, "disagree": 1}}, "HSE06-D3(BJ) against r²SCAN+rVV10": {"on_each_member's_sign": {"agree": 3, "disagree": 0}, "on_each_pair's_order": {"agree": 2, "disagree": 1}, "mean_difference": 0.0467, "mean_absolute_difference_as_percent_of_the_mean_size": 2.3, "mean_absolute_difference_in_changes_between_members_as_percent_of_their_mean_size": 20.5}, "rev-vdW-DF2 against r²SCAN+rVV10": {"on_each_member's_sign": {"agree": 3, "disagree": 0}, "on_each_pair's_order": {"agree": 2, "disagree": 1}, "mean_difference": -0.217, "mean_absolute_difference_as_percent_of_the_mean_size": 7.0, "mean_absolute_difference_in_changes_between_members_as_percent_of_their_mean_size": 68.5}, "RPBE against r²SCAN+rVV10": {"on_each_member's_sign": {"agree": 3, "disagree": 0}, "on_each_pair's_order": {"agree": 2, "disagree": 1}, "mean_difference": -0.21, "mean_absolute_difference_as_percent_of_the_mean_size": 7.6, "mean_absolute_difference_in_changes_between_members_as_percent_of_their_mean_size": 78.1}}}, {"quantity": "the reaction energy, in eV", "methods_and_checks": ["Plane-wave PAW DFT on slabs in the DFT code, with no zero-point terms. A learned potential proposed the structures, r²SCAN+rVV10 converged them, and any other method is a single point on those. This sort of step hasn't been checked against measurements. Where 17 of our saddles' energies from the gas were set against experiments, mostly for small molecules on silicon and metals, r²SCAN+rVV10 was off by 0.38 eV on average (70% of their mean size), and too low in 16. On the same structures the error was 0.30 eV (55%) in rev-vdW-DF2, 0.28 eV (51%) in RPBE. RPBE has no dispersion term, so can put a state that dispersion binds, as it does a large adsorbed molecule, far too high. The methods' agreement is therefore also counted without it. A value “on a cluster” is a hybrid's on the slab, corrected to the named method on a cluster that is cut from it, and so isn't independent of that hybrid's."], "members": [{"member": "C", "r²SCAN+rVV10": -0.57, "HSE06-D3(BJ)": -0.61, "rev-vdW-DF2": -0.49, "RPBE": -0.57, "ωB97M-V on a cluster": -0.49}, {"member": "Ge", "note": "Its own record lists a doubt. In one of its states a bare dimer is flat, and the methods disagree on what that costs.", "r²SCAN+rVV10": 0.12, "HSE06-D3(BJ)": 0.11, "rev-vdW-DF2": 0.11, "RPBE": 0.1, "ωB97M-V on a cluster": 0.15}, {"member": "Sn", "r²SCAN+rVV10": 0.11, "HSE06-D3(BJ)": 0.11, "rev-vdW-DF2": 0.08, "RPBE": 0.05, "ωB97M-V on a cluster": 0.15}], "agreement": {"margin": 0.03, "all methods but RPBE and ωB97M-V on a cluster": {"on_each_member's_sign": {"agree": 3, "disagree": 0}, "on_each_pair's_order": {"agree": 2, "disagree": 0, "too_close_to_tell": 1}}, "all methods": {"on_each_member's_sign": {"agree": 3, "disagree": 0}, "on_each_pair's_order": {"agree": 2, "disagree": 0, "too_close_to_tell": 1}}, "HSE06-D3(BJ) against r²SCAN+rVV10": {"on_each_member's_sign": {"agree": 3, "disagree": 0}, "on_each_pair's_order": {"agree": 2, "disagree": 0, "too_close_to_tell": 1}, "mean_difference": -0.0167, "mean_absolute_difference_as_percent_of_the_mean_size": 6.3, "mean_absolute_difference_in_changes_between_members_as_percent_of_their_mean_size": 5.8}, "rev-vdW-DF2 against r²SCAN+rVV10": {"on_each_member's_sign": {"agree": 3, "disagree": 0}, "on_each_pair's_order": {"agree": 2, "disagree": 0, "too_close_to_tell": 1}, "mean_difference": 0.0133, "mean_absolute_difference_as_percent_of_the_mean_size": 15.0, "mean_absolute_difference_in_changes_between_members_as_percent_of_their_mean_size": 15.9}, "RPBE against r²SCAN+rVV10": {"on_each_member's_sign": {"agree": 3, "disagree": 0}, "on_each_pair's_order": {"agree": 2, "disagree": 0, "too_close_to_tell": 1}, "mean_difference": -0.0267, "mean_absolute_difference_as_percent_of_the_mean_size": 10.0, "mean_absolute_difference_in_changes_between_members_as_percent_of_their_mean_size": 8.7}, "ωB97M-V on a cluster against r²SCAN+rVV10": {"on_each_member's_sign": {"agree": 3, "disagree": 0}, "on_each_pair's_order": {"agree": 2, "disagree": 0, "too_close_to_tell": 1}, "mean_difference": 0.05, "mean_absolute_difference_as_percent_of_the_mean_size": 18.7, "mean_absolute_difference_in_changes_between_members_as_percent_of_their_mean_size": 7.2}}}]}